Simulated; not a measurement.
{"formula": "ScIr2Al", "space_group": "Fm-3m", "property": "Mössbauer parameters", "of": {"nucleus": "193Ir"}, "method": {"name": "r²SCAN", "program": "dft", "known_error": "In our tests its isomer shifts missed 7 measured ones by 0.12 mm/s on average, of a range of 2.5, but none was in an alloy."}, "notes": ["The parameters are for atoms at rest. They are calculated with harder PAW data than usual. Velocities are for the γ ray of 73 keV.", "The isomer shift is against Ir metal, from the density at the nucleus by a straight line that is fitted to the measured shifts of 7 sites. So few sites make the known error itself unsure, and five of them are complex ions, which we calculated in salts of our own choice.", "The values leave out spin–orbit coupling."], "values": {"sites": {"Ir": {"isomer_shift_mm_per_s": -0.06, "quadrupole_splitting_mm_per_s": 0}}}, "structure": {"cell": {"a": 6.2}, "sites": [["Sc", "4a", 0, 0, 0], ["Ir", "8c", 0.25, 0.25, 0.25], ["Al", "4b", 0.5, 0.5, 0.5]], "relaxed_in": "r²SCAN", "starting_structure": "a calculated one from the Open Quantum Materials Database"}, "ground_state": {"method": "r²SCAN", "program": "dft", "energy_above_hull_meV_per_atom": 0, "magnetic_order": "none"}, "notes_on_the_results": {"notes": ["By Löwdin's projections, Ir's d orbitals hold 8.11 electrons. These counts move charge from anions to cations, so they compare only between sites with like neighbours, and to about 0.03 electron."]}, "run_times": {"this_property": ["r²SCAN single point with electric field gradients, 2 runs (4 atoms, 800 eV cutoff): 27 s (19×19×19 k-mesh) and 53 s (26×26×26 k-mesh) on 4 vCPUs (AMD EPYC).", "r²SCAN single point (4 atoms, 15×15×15 k-mesh): 6 s on 4 vCPUs (AMD EPYC).", "Together these used 5.7 vCPU-minutes."]}}